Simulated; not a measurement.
{"formula": "C2H30MgO18S2", "space_group": "R-3", "property": "effective masses", "method": {"name": "r²SCAN+rVV10 without spin–orbit coupling or phonons, as the bare bands' conductivity masses, averaged over each edge's carriers at 300 K", "program": "The DFT code and BoltzTraP2 26.3.1"}, "notes": ["A carrier's mass is the harmonic mean over directions.", "The distance to the next band is the least at one k-point, among the states within 0.1 eV of the edge.", "A density-of-states mass gives the effective density of states at 300 K, and can lie under the conductivity mass where a band isn't parabolic.", "Values are capped at 50 mₑ. A heavier mass is only rough, and the interpolation's noise can make it far too light.", "Coordinates of k are in the reciprocal axes of the conventional cell.", "The remaining notes are on the crystal's structure and ground state.", "In a crystal of molecules, the gap in r²SCAN+rVV10 was typically 35 to 45% narrower than by G₀W₀ in our tests."], "caution": "Some of these results are doubtful; see the notes after them.", "structure": {"cell": {"a": 8.964, "c": 21.303}, "sites": [["Mg", "3a", 0, 0, 0], ["H", "18f", 0.0075, 0.1193, 0.394], ["H", "18f", 0.0326, 0.8113, 0.0953], ["H", "18f", 0.0451, 0.5867, 0.1662], ["H", "18f", 0.0242, 0.4848, 0.6135], ["H", "18f", 0.0775, 0.5827, 0.8716], ["C", "6c", 0, 0, 0.3784], ["O", "18f", 0.0085, 0.5402, 0.8332], ["O", "18f", 0.0067, 0.1601, 0.7243], ["O", "18f", 0.0205, 0.1985, 0.9458], ["S", "6c", 0, 0, 0.2957]], "relaxed_in": "r²SCAN+rVV10", "starting_structure": "a measured one from the Crystallography Open Database"}, "values": {"electron_mass_mₑ": 0.57, "electron_density_of_states_mass_mₑ": 0.57, "effective_density_of_conduction_states_at_300_K_per_cm3": 1.1e+19, "conduction_bottom_at": "Γ", "distance_to_the_next_conduction_band_eV": 1.94, "hole_mass_mₑ": 47, "hole_masses_by_direction_mₑ": {"in the ab plane": 35, "along c": "over 50"}, "hole_density_of_states_mass_mₑ": 17, "effective_density_of_valence_states_at_300_K_per_cm3": 1.7e+21, "valence_top_at": "zone-boundary point k = (0, 0, 1.5)", "distance_to_the_next_valence_band_eV": 0.0}, "ground_state": {"method": "r²SCAN+rVV10", "program": "dft", "energy_above_hull_meV_per_atom": 37, "magnetic_order": "none"}, "notes_on_the_results": {"notes": ["Holes, whose edge lies at the zone-boundary point k = (0, 0, 1.5): 34.9 mₑ in the ab plane and 150 along c, with a harmonic mean of 46.9. Their density-of-states mass, with all bands and valleys, is 16.9 mₑ. At the edge's own wavevector, the next band lies 0.11 eV lower. Among the states within 0.1 eV of the edge, that vertical distance falls to zero.", "A check of the slopes at some points suggests that the interpolation makes the holes about 9% too heavy.", "The remaining notes are on the crystal's structure and ground state.", "Its volume ends 6% smaller than in the measured structure from which it began. The calculation leaves out thermal and zero-point expansion."], "on_the_method": {"known_error": "We have no test on crystals of molecules or on bands as narrow as its holes', whose masses depend strongly on the functional, and whose real carriers often hop as small polarons."}}, "run_times": {"this_property": ["r²SCAN+rVV10 single point with band energies, 5 runs (53 atoms, 3×3×3 k-mesh): from 10 s (bands at 23 k-points) to 47 s (bands at 320 k-points) on 16 vCPUs (AMD EPYC), summing to 2.1 min.", "BoltzTraP2, band interpolation and Boltzmann transport (53 atoms, 5 bands, 179 irreducible k-points): 4 s on 4 vCPUs (AMD EPYC).", "Together these used 34 vCPU-minutes."]}}